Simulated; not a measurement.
{"formula": "LaY2", "space_group": "P-3m1", "property": "magnetic moments under pressure", "method": {"name": "r²SCAN, from cells of slightly less and more volume with the shape and atoms relaxed, at 0 K", "program": "dft", "known_error": "In our tests of r²SCAN on three strongly magnetic metals, the net moment's fall with pressure was within 12% of the measured one in two of them, but three times too small in YFe₂, and in 29 crystals whose d ln m/d ln V was 1 or more, another meta-GGA found no magnetic order in half, and typically differed by a factor of two in the rest."}, "caution": "The crystal's structure or ground state is in some doubt; see the notes after the results.", "structure": {"cell": {"a": 3.661, "c": 9.033}, "sites": [["La", "1a", 0, 0, 0], ["Y", "2d", "1/3", "2/3", 0.3358]], "relaxed_in": "r²SCAN", "starting_structure": "a calculated one from the Alexandria database"}, "values": {"log_moment_slope_with_log_volume": 1.81, "hydrostatic_bulk_modulus_GPa": 32.7}, "ground_state": {"method": "r²SCAN", "program": "dft", "energy_above_hull_meV_per_atom": 37, "magnetic_order": "antiferromagnetic", "kind_of_order_is_decided_in_this_method": false}, "notes_on_the_results": {"notes": ["With 2% less and more volume (steps of 0.02 in ln V), and the shape and atoms relaxed, in the same magnetic order, the pressure changes by +0.67 and −0.64 GPa, which is a bulk modulus of 32.7 GPa. Each 1% of volume changes a by 0.33% and c by 0.33%.", "The integral of the spin density's size, which is 0.69 μB per atom, changes by −3.87% when squeezed and by +3.39% when stretched, so d ln m/d ln V is 1.81.", "The remaining notes are on the crystal's structure and ground state.", "The magnetic order is undecided, since the lowest states are too close to rank with confidence. DFT often gives a metal weak moments that the real one lacks, so this one's may not be real.", "In its magnetic order, a distortion strains the crystal by up to 1.4% and shifts atoms by up to 0.02 Å, which is averaged out in the structure that is given."]}, "run_times": {"this_property": ["r²SCAN relaxation in a fixed cell, 7 runs (6 atoms, 480 k-points, spin-polarised): from 27 s (1 step) to 65 s (3 steps) on 16 vCPUs (AMD EPYC), summing to 5.2 min."]}}